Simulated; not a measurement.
{"formula": "C7H5N3O6", "space_group": "P-1", "property": "effective masses", "method": {"name": "r²SCAN+rVV10 without spin–orbit coupling or phonons, as the bare bands' conductivity masses, averaged over each edge's carriers at 300 K", "program": "The DFT code and BoltzTraP2 26.3.1"}, "notes": ["A carrier's mass is the harmonic mean over directions.", "The distance to the next band is the least at one k-point, among the states within 0.1 eV of the edge.", "Coordinates of k are in the reciprocal axes of the conventional cell.", "The remaining notes are on the crystal's structure and ground state.", "In a crystal of molecules, the gap in r²SCAN+rVV10 was typically 35 to 45% narrower than by G₀W₀ in our tests."], "caution": "Some of these results are doubtful; see the notes after them.", "structure": {"cell": {"a": 7.724, "b": 8.078, "c": 8.551, "alpha": 82.75, "beta": 63.09, "gamma": 62.12}, "sites": [["C", "2i", 0.0408, 0.2582, 0.2056], ["C", "2i", 0.0265, 0.2552, 0.9265], ["C", "2i", 0.0716, 0.7248, 0.8906], ["C", "2i", 0.0536, 0.7406, 0.5989], ["C", "2i", 0.2566, 0.2289, 0.1081], ["C", "2i", 0.2417, 0.2251, 0.8348], ["C", "2i", 0.3562, 0.2143, 0.9257], ["H", "2i", -0.0784, 0.8303, 0.5639], ["H", "2i", 0.1322, 0.5986, 0.5345], ["H", "2i", 0.1763, 0.7899, 0.5465], ["H", "2i", 0.3469, 0.2181, 0.1788], ["H", "2i", 0.5219, 0.1959, 0.8515], ["O", "2i", 0.0368, 0.8897, 0.2419], ["O", "2i", 0.2606, 0.5944, 0.1451], ["O", "2i", 0.2318, 0.2837, 0.5686], ["O", "2i", 0.3435, 0.8009, 0.8402], ["O", "2i", 0.4257, 0.5625, 0.6796], ["O", "2i", 0.4509, 0.8765, 0.4314], ["N", "2i", 0.0994, 0.742, 0.1631], ["N", "2i", 0.2989, 0.6934, 0.7958], ["N", "2i", 0.349, 0.2094, 0.6427]], "relaxed_in": "r²SCAN+rVV10", "starting_structure": "a measured one from the Crystallography Open Database"}, "values": {"electron_mass_mₑ": 4.1, "electron_masses_by_direction_mₑ": {"at 20° from c": 2.5, "at 9° from [1−10]": 3.6, "at 13° from [11−1]": 19}, "electron_density_of_states_mass_mₑ": 5.7, "effective_density_of_conduction_states_at_300_K_per_cm3": 3.4e+20, "conduction_bottom_at": "near k = (0.17, 0.2, −0.03)", "distance_to_the_next_conduction_band_eV": 0.05, "hole_mass_mₑ": 8.1, "hole_masses_by_direction_mₑ": {"at 12° from b": 4.7, "at 22° from a": 9.4, "at 12° from the normal to the ab plane": 20}, "hole_density_of_states_mass_mₑ": 10, "effective_density_of_valence_states_at_300_K_per_cm3": 8e+20, "valence_top_at": "near k = (0.39, 0.45, 0.31)", "distance_to_the_next_valence_band_eV": 0.0}, "ground_state": {"method": "r²SCAN+rVV10", "program": "dft", "energy_above_hull_meV_per_atom": 670, "magnetic_order": "none"}, "notes_on_the_results": {"notes": ["HSE06 puts the conduction bottom at Γ, so the electrons' masses may differ from these.", "HSE06 puts the valence top at zone-boundary point k = (0.5, 0.5, 0.5), so the holes' masses may differ from these.", "The remaining notes are on the crystal's structure and ground state.", "Its volume ends 9% smaller than in the measured structure from which it began. The calculation leaves out thermal and zero-point expansion."], "on_the_method": {"known_error": "We have no test on crystals of molecules or on bands as narrow as its electrons' and holes', whose masses depend strongly on the functional, and whose real carriers often hop as small polarons."}}, "run_times": {"this_property": ["r²SCAN+rVV10 single point with band energies, 6 runs (42 atoms, 3×3×3 k-mesh): from 8 s (bands at 20 k-points) to 69 s (bands at 320 k-points) on 16 vCPUs, summing to 3.0 min.", "BoltzTraP2, band interpolation and Boltzmann transport (42 atoms, 8 bands, 364 irreducible k-points): 5 s on 4 vCPUs (Intel Xeon).", "Together these used 49 vCPU-minutes."]}}